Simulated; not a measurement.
{"formula": "KPH2S4", "space_group": "I222", "property": "spin–orbit splittings at the band edges", "method": {"name": "r²SCAN with spin–orbit coupling", "program": "dft", "known_error": "In our tests on 11 semiconductors with no atom heavier than tellurium, r²SCAN's split-off energies were typically 5% under the measured ones (in Carrier and Wei, arXiv:cond-mat/0403409), while its gaps are usually too narrow, and its spin splittings have had only one test against measurement (Sakano et al., arXiv:1205.3005)."}, "notes": ["The bands, and so the gap, were made self-consistent with spin–orbit coupling, with no atom moved.", "Coordinates of k are in the reciprocal axes of the conventional cell.", "The remaining notes are on the crystal's structure and ground state.", "The gap in r²SCAN is typically 20 to 30% too narrow, by our tests."], "values": {"r²SCAN_gap_without_the_coupling_eV": 2.79, "r²SCAN_gap_with_the_coupling_eV": 2.78, "valence_top_at": "Γ", "conduction_bottom_at": "near k = (0.12, 0.01, 1)", "valence_spin_splitting_meV": 0, "valence_spin_splitting_coefficient_α_eV_Å": "under 0.05", "conduction_spin_splitting_meV": 0}, "structure": {"cell": {"a": 4.975, "b": 7.827, "c": 8.279}, "sites": [["K", "2a", 0, 0, 0], ["P", "2c", 0, 0, 0.5], ["H", "4j", 0, 0.5, 0.1445], ["S", "8k", 0.2485, 0.1421, 0.354]], "relaxed_in": "r²SCAN", "starting_structure": "a calculated one from the Alexandria database"}, "ground_state": {"method": "r²SCAN", "program": "dft", "energy_above_hull_meV_per_atom": 57, "magnetic_order": "none"}, "notes_on_the_results": {"notes": ["Without the coupling, neither edge is a threefold level that lies clear of the other bands, so no split-off energy is given.", "Spins at the valence edge: the band's two branches lie within 1 meV of each other. Near Γ they have no splitting that is linear in k, or one with a coefficient under 0.05 eV Å. The fit gives about 0.038, which is too small to be resolved here.", "Spins at the conduction edge: the band's two branches lie within 1 meV of each other. The edge lies 0.158 Å⁻¹ from the zone-boundary point k = (0, 0, 1), where time reversal makes them meet, and 13 meV lower than the band there. That is more than the splitting, so the edge has been moved by something else, and no linear coefficient describes it."]}, "run_times": {"this_property": ["r²SCAN+SOC single point with band energies (8 atoms, 72 k-points, with a search for the band edges over many further k-points): 14 s on 16 vCPUs (Intel Xeon)."]}}